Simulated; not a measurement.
{"material": "Pb(111) on VC(001) (rock salt structure)", "family": "metal films on conducting carbides and nitrides", "design": {"metal": "Pb(111)", "substrate": "VC(001)"}, "interface": "Pb(111) on VC(001) (rock salt structure)", "metal_structure": "fcc", "model": "A clean film on a clean face, at 0 K. It is strained to a common cell with at least six of its atoms to a layer, and never to a smaller one or a multiple of that, even where the two lattices match, so it usually meets the face at many different sites. The work of adhesion is the work to part them, or twice the metal's surface energy if that is less. The contact angle follows from it by the Young–Dupré equation.", "method": "r²SCAN+rVV10 with PAW at 450 eV, in the DFT code. The learned potential PET-MAD searched for the face's reconstruction and the film's placing, and DFT relaxed the lowest that it found, with the ceramic's lower half held and the film's outer layers rigid. There is no dipole correction. Each material's crystal and surface energy, and an insulator's band edges, were calculated once beforehand, and aren't among this design's timed runs.", "check_against_measurements": {"summary": "The work of adhesion was compared with published wetting, mostly read at second hand (Samsonov 1980, Xiao 1996, Nicholas 1998, Frage 2002, and others). Nearly all is of liquid drops, whose works were divided by 0.78, the median ratio of the liquids' measured tensions to the calculated surface energies. Only six pairs on these crystals were scored, too few for a verdict. Changes between Ag, Cu, Co and Ni on TiN were 0.89 J/m² off, against 1.68 for predicting none. The one change of substrate was 2.7 J/m² off, against a single doubtful angle for Co on ZrN, so the least change is supported only for a change of metal. On TiN and TiC, Ag, Cu, Co and Sn came out 0.5 to 1.2 J/m² too high. Pairs that reacted in the laboratory or were disputed were left out, though some are allowed here, such as Co on TiC. The angle was not scored, and the height is unchecked. Those six are all on the rock salt structure. Two that were found later, Cu on Mo₂C and Ag on Ti₂SnC, were missed by 0.1 and 0.2 J/m². The second was calculated to wet fully, so its value is just twice silver's surface energy. The other structures are unchecked, as are films of Sb, Bi and compounds.", "properties": {"work of adhesion": {"bar": "missed, with an error in a change of 1.30 J/m² where at most 0.45 was allowed, on 4 independent changes where 8 were needed", "least_change_taken_as_resolved": "1.5 J/m²"}}}, "work_of_adhesion_J_per_m2": 0.93, "work_to_part_J_per_m2": 0.98, "work_to_part_before_sides_relax_J_per_m2": 1.07, "work_to_part_by_PET_MAD_J_per_m2": 0.51, "given_back_as_sides_relax_J_per_m2": {"film": 0.08, "ceramic": 0.01}, "contact_angle_degrees": 0, "metal_surface_energy_J_per_m2": 0.47, "ceramic_surface_energy_mean_of_both_faces_J_per_m2": 1.71, "first_layer_above_highest_ceramic_atom_angstrom": 2.65, "first_layer_to_nearest_ceramic_atom": {"Pb–C": {"least_angstrom": 2.59, "mean_angstrom": 2.79, "film_atoms": 8, "film_atoms_near_the_least": 6, "near_means_within_angstrom": 0.35}, "Pb–V": {"least_angstrom": 3.19, "mean_angstrom": 3.23, "film_atoms": 8, "film_atoms_near_the_least": 8, "near_means_within_angstrom": 0.35}}, "in_the_top_angstrom_of_a_cell_of_the_bare_face": "1 C and 1 V", "area_angstrom2": 85.6, "film_principal_strains": [0.0442, -0.0354], "angle_as_laid_between_film_shortest_in_plane_bond_and_face_shortest_repeat_degrees": 0.0, "k_mesh": [4, 2, 1], "structure_relaxed_by_PET_MAD": {"cell_angstrom": [[5.852, 0.0, 0.0], [0.0, 14.631, 0.0], [0.0, 0.0, 28.795]], "elements": ["C", "C", "C", "C", "C", "C", "C", "C", "C", "C", "V", "V", "V", "V", "V", "V", "V", "V", "V", "V", "C", "C", "C", "C", "C", "C", "C", "C", "C", "C", "V", "V", "V", "V", "V", "V", "V", "V", "V", "V", "C", "C", "C", "C", "C", "C", "C", "C", "C", "C", "V", "V", "V", "V", "V", "V", "V", "V", "V", "V", "C", "C", "C", "C", "C", "C", "C", "C", "C", "C", "V", "V", "V", "V", "V", "V", "V", "V", "V", "V", "Pb", "Pb", "Pb", "Pb", "Pb", "Pb", "Pb", "Pb", "Pb", "Pb", "Pb", "Pb", "Pb", "Pb", "Pb", "Pb", "Pb", "Pb", "Pb", "Pb", "Pb", "Pb", "Pb", "Pb", "Pb", "Pb", "Pb", "Pb", "Pb", "Pb", "Pb", "Pb"], "positions_angstrom": [[1.462, 1.463, 5.5], [1.462, 4.389, 5.5], [1.462, 7.315, 5.5], [1.462, 10.241, 5.5], [1.462, 13.168, 5.5], [4.389, 1.463, 5.5], [4.389, 4.389, 5.5], [4.389, 7.315, 5.5], [4.389, 10.241, 5.5], [4.389, 13.168, 5.5], [5.852, 14.631, 5.676], [5.852, 2.926, 5.676], [5.852, 5.852, 5.676], [5.852, 8.778, 5.676], [5.852, 11.704, 5.676], [2.926, 14.631, 5.676], [2.926, 2.926, 5.676], [2.926, 5.852, 5.676], [2.926, 8.778, 5.676], [2.926, 11.704, 5.676], [0.0, 0.0, 7.616], [0.0, 2.926, 7.616], [0.0, 5.852, 7.616], [0.0, 8.779, 7.616], [0.0, 11.705, 7.616], [2.926, 0.0, 7.616], [2.926, 2.926, 7.616], [2.926, 5.852, 7.616], [2.926, 8.779, 7.616], [2.926, 11.705, 7.616], [1.463, 1.463, 7.616], [1.463, 4.389, 7.616], [1.463, 7.316, 7.616], [1.463, 10.242, 7.616], [1.463, 13.168, 7.616], [4.389, 1.463, 7.616], [4.389, 4.389, 7.616], [4.389, 7.316, 7.616], [4.389, 10.242, 7.616], [4.389, 13.168, 7.616], [1.464, 1.461, 9.678], [1.464, 4.387, 9.683], [1.464, 7.315, 9.68], [1.463, 10.239, 9.683], [1.462, 13.166, 9.686], [4.39, 1.461, 9.678], [4.388, 4.387, 9.686], [4.389, 7.314, 9.68], [4.39, 10.239, 9.681], [4.39, 13.167, 9.684], [-0.001, 0.008, 9.64], [-0.0, 2.918, 9.65], [-0.002, 5.861, 9.65], [-0.002, 8.778, 9.646], [-0.003, 11.701, 9.641], [2.926, 0.009, 9.651], [2.925, 2.918, 9.641], [2.925, 5.86, 9.641], [2.926, 8.777, 9.647], [2.926, 11.701, 9.651], [5.85, 14.63, 11.854], [5.852, 2.926, 11.816], [5.851, 5.852, 11.805], [5.85, 8.777, 11.848], [5.849, 11.704, 11.844], [2.926, 14.63, 11.822], [2.924, 2.926, 11.849], [2.923, 5.851, 11.845], [2.924, 8.778, 11.84], [2.925, 11.704, 11.804], [1.464, 1.466, 11.619], [1.438, 4.39, 11.622], [1.454, 7.311, 11.62], [1.475, 10.234, 11.624], [1.481, 13.168, 11.626], [4.393, 1.458, 11.62], [4.409, 4.387, 11.626], [4.398, 7.32, 11.621], [4.376, 10.24, 11.622], [4.366, 13.164, 11.624], [8.886, 9.734, 14.58], [5.96, 7.94, 14.536], [8.881, 13.416, 14.657], [5.96, 11.584, 14.394], [8.872, 17.114, 14.398], [5.945, 15.173, 14.416], [8.884, 20.698, 14.396], [5.956, 18.872, 14.667], [5.436, 9.742, 17.512], [8.363, 7.917, 17.503], [5.437, 13.404, 17.536], [8.367, 11.573, 17.496], [5.443, 17.052, 17.494], [8.368, 15.239, 17.495], [5.442, 20.721, 17.49], [8.364, 18.889, 17.542], [7.568, 9.751, 20.435], [4.641, 7.922, 20.435], [7.568, 13.409, 20.435], [4.641, 11.58, 20.435], [7.568, 17.066, 20.435], [4.641, 15.238, 20.435], [7.568, 20.724, 20.435], [4.641, 18.895, 20.435], [9.518, 9.751, 23.295], [6.592, 7.922, 23.295], [9.518, 13.409, 23.295], [6.592, 11.58, 23.295], [9.518, 17.066, 23.295], [6.592, 15.238, 23.295], [9.518, 20.724, 23.295], [6.592, 18.895, 23.295]]}, "structure_relaxed_by_DFT": {"cell_angstrom": [[5.852, 0.0, 0.0], [0.0, 14.631, 0.0], [0.0, 0.0, 28.795]], "elements": ["C", "C", "C", "C", "C", "C", "C", "C", "C", "C", "V", "V", "V", "V", "V", "V", "V", "V", "V", "V", "C", "C", "C", "C", "C", "C", "C", "C", "C", "C", "V", "V", "V", "V", "V", "V", "V", "V", "V", "V", "C", "C", "C", "C", "C", "C", "C", "C", "C", "C", "V", "V", "V", "V", "V", "V", "V", "V", "V", "V", "C", "C", "C", "C", "C", "C", "C", "C", "C", "C", "V", "V", "V", "V", "V", "V", "V", "V", "V", "V", "Pb", "Pb", "Pb", "Pb", "Pb", "Pb", "Pb", "Pb", "Pb", "Pb", "Pb", "Pb", "Pb", "Pb", "Pb", "Pb", "Pb", "Pb", "Pb", "Pb", "Pb", "Pb", "Pb", "Pb", "Pb", "Pb", "Pb", "Pb", "Pb", "Pb", "Pb", "Pb"], "positions_angstrom": [[1.462, 1.463, 5.5], [1.462, 4.389, 5.5], [1.462, 7.315, 5.5], [1.462, 10.241, 5.5], [1.462, 13.168, 5.5], [4.389, 1.463, 5.5], [4.389, 4.389, 5.5], [4.389, 7.315, 5.5], [4.389, 10.241, 5.5], [4.389, 13.168, 5.5], [5.852, 14.631, 5.676], [5.852, 2.926, 5.676], [5.852, 5.852, 5.676], [5.852, 8.778, 5.676], [5.852, 11.704, 5.676], [2.926, 14.631, 5.676], [2.926, 2.926, 5.676], [2.926, 5.852, 5.676], [2.926, 8.778, 5.676], [2.926, 11.704, 5.676], [0.0, 0.0, 7.616], [0.0, 2.926, 7.616], [0.0, 5.852, 7.616], [0.0, 8.779, 7.616], [0.0, 11.705, 7.616], [2.926, 0.0, 7.616], [2.926, 2.926, 7.616], [2.926, 5.852, 7.616], [2.926, 8.779, 7.616], [2.926, 11.705, 7.616], [1.463, 1.463, 7.616], [1.463, 4.389, 7.616], [1.463, 7.316, 7.616], [1.463, 10.242, 7.616], [1.463, 13.168, 7.616], [4.389, 1.463, 7.616], [4.389, 4.389, 7.616], [4.389, 7.316, 7.616], [4.389, 10.242, 7.616], [4.389, 13.168, 7.616], [1.464, 1.466, 9.694], [1.462, 4.39, 9.698], [1.463, 7.312, 9.695], [1.466, 10.24, 9.697], [1.466, 13.17, 9.699], [4.391, 1.46, 9.695], [4.393, 4.389, 9.699], [4.392, 7.319, 9.696], [4.389, 10.244, 9.696], [4.388, 13.166, 9.698], [0.006, 0.0, 9.636], [-0.004, 2.931, 9.633], [-0.006, 5.849, 9.634], [0.004, 8.776, 9.635], [0.012, 11.706, 9.639], [2.924, -0.004, 9.633], [2.934, 2.927, 9.637], [2.936, 5.851, 9.639], [2.925, 8.781, 9.634], [2.917, 11.707, 9.634], [5.853, 14.63, 11.795], [5.854, 2.924, 11.781], [5.854, 5.853, 11.78], [5.854, 8.78, 11.791], [5.852, 11.705, 11.798], [2.928, 14.633, 11.783], [2.927, 2.928, 11.796], [2.926, 5.851, 11.798], [2.928, 8.777, 11.788], [2.928, 11.704, 11.78], [1.466, 1.468, 11.624], [1.46, 4.389, 11.63], [1.464, 7.313, 11.625], [1.468, 10.236, 11.63], [1.469, 13.172, 11.634], [4.392, 1.458, 11.626], [4.395, 4.387, 11.636], [4.393, 7.322, 11.629], [4.389, 10.243, 11.627], [4.387, 13.168, 11.629], [8.915, 9.767, 14.492], [5.989, 7.91, 14.463], [8.919, 13.386, 14.536], [5.994, 11.578, 14.378], [8.921, 17.073, 14.397], [5.993, 15.228, 14.412], [8.921, 20.72, 14.381], [5.995, 18.907, 14.545], [5.387, 9.756, 17.37], [8.312, 7.912, 17.359], [5.391, 13.401, 17.39], [8.304, 11.572, 17.324], [5.382, 17.055, 17.329], [8.309, 15.243, 17.337], [5.379, 20.731, 17.323], [8.318, 18.896, 17.396], [7.497, 9.748, 20.131], [4.571, 7.919, 20.131], [7.497, 13.406, 20.131], [4.571, 11.577, 20.131], [7.497, 17.064, 20.131], [4.571, 15.235, 20.131], [7.497, 20.722, 20.131], [4.571, 18.893, 20.131], [9.448, 9.748, 22.992], [6.522, 7.919, 22.992], [9.448, 13.406, 22.992], [6.522, 11.577, 22.992], [9.448, 17.064, 22.992], [6.522, 15.235, 22.992], [9.448, 20.722, 22.992], [6.522, 18.893, 22.992]]}, "work_of_adhesion_is_capped": "The calculated work to part is larger than the metal's own work of cohesion, so the work of adhesion is the latter. The work to part is the interface's, and a margin of under about 0.1 J/m² doesn't settle which would break first.", "run_times": ["search of a film's placings with PET-MAD (112 atoms): 53 s on 16 vCPUs (Intel Xeon).", "r²SCAN+rVV10 relaxation of a slab, 5 runs (32 to 112 atoms): 94 to 423 s each on 16 vCPUs (AMD EPYC, Intel Xeon)."]}